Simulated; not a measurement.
{"formula": "NbVO4", "space_group": "I4_1/a", "property": "band gap", "method": {"name": "HSE06, without phonons or spin–orbit coupling", "program": "dft", "known_error": "In our tests on seven magnetic oxides of Ti or V, HSE06's gap was 0.9 to 2.2 eV wider than the measured one."}, "notes": ["The least direct gap is taken within one spin.", "HSE06's band edges were sought on its k-mesh, at points where the ground state's bands lie at or near their edges, and where its own levels pointed to a narrower gap. So a place that symmetry doesn't fix is usually taken from those bands, and is only rough.", "HSE06 can hold up moments and open a false gap in a compound that is really a metal, as many with one d electron or a mixed valence are.", "Coordinates of k are in the reciprocal axes of the conventional cell.", "The remaining notes are on the crystal's structure and ground state.", "r²SCAN+U can choose the wrong magnetic order, or give one to a crystal that really has none."], "caution": "The crystal's structure or ground state is in some doubt; see the notes after the results.", "structure": {"origin_choice": 2, "cell": {"a": 4.871, "c": 10.229}, "sites": [["Nb", "4a", 0, 0.25, 0.125], ["V", "4b", 0, 0.25, 0.625], ["O", "16f", 0.2613, 0.001, 0.2827]], "relaxed_in": "r²SCAN+U (U = 1 eV on V)", "starting_structure": "a calculated one from the Materials Project"}, "values": {"band_gap_eV": 2.49, "gap_type": "indirect", "valence_top_at": "near k = (0.53, 0.09, 0.01)", "conduction_bottom_at": "near k = (0.53, 0.46, 0.01)", "least_direct_gap_eV": 2.78, "least_direct_gap_at": "near k = (0.53, 0.34, 0)", "sizes_of_the_largest_moments_within_atomic_spheres_μB": {"V": 1.57}}, "ground_state": {"method": "r²SCAN+U", "program": "dft", "energy_above_hull_meV_per_atom": 86, "band_gap_eV": 1.27, "magnetic_order": "ferromagnetic"}, "notes_on_the_results": {"notes": ["Both edges belong to the majority spin.", "The remaining notes are on the crystal's structure and ground state.", "The crystal lies 86 meV per atom above another structure of this formula, one from OQMD in space group C2/m.", "The gap depends on the magnetic order: on the k-points of the final runs in r²SCAN+U, an order with opposed spins at +2.4 meV per V has a gap about 0.3 eV wider than the given order's."]}, "run_times": {"this_property": ["HSE06 single point with band energies (12 atoms, 75 k-points, bands at 7 k-points, spin-polarised): 22 s on 16 vCPUs (AMD EPYC)."]}}